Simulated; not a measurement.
{"formula": "ZnMnO3", "space_group": "Pnma", "property": "magnetic ground state among collinear orders", "method": {"name": "r²SCAN+U (U = 1.7 eV on Mn)", "program": "dft", "known_error": "On oxides and halides with a U in our tests, it told rightly whether a magnet has a net moment or is an antiferromagnet in 158 of 184, missed measured ordered moments by 0.3 μB on average, and gave an order to 10 of 11 that really have none. Its competing phases and elements may have used any of our builds. Put on one zero, their energies agreed within 0.13 meV per atom in nine of ten, but about one magnetic run in fifty ended in another state."}, "notes": ["The moments are spins alone, and a site's is that within a sphere whose radius is about 0.4 of its atom's shortest bond.", "A label such as O1 counts that element's sites, in the structure's order.", "In our tests on oxides, the gap in r²SCAN with a U missed measured ones by 0.5 eV on average, and was about as often too wide as too narrow."], "caution": "Some of these results are doubtful; see the notes after them.", "structure": {"cell": {"a": 5.081, "b": 7.271, "c": 4.986}, "sites": [["Zn", "4c", 0.0453, 0.25, 0.4936], ["Mn", "4a", 0, 0, 0], ["O", "4c", 0.4402, 0.25, 0.6175], ["O", "8d", 0.1884, 0.562, 0.684]], "relaxed_in": "r²SCAN+U (U = 1.7 eV on Mn)", "starting_structure": "a calculated one from the Materials Project"}, "values": {"magnetic_order": "antiferromagnetic", "kind_of_order_is_decided_in_this_method": true, "net_moment_μB_per_formula_unit": 0.0, "site_moments_μB": {"Mn": [2.57, -2.57], "O1": [0.05, -0.05]}, "list_of_orders": [{"order": "the ground state's order (spins opposed in all of the Mn–Mn pairs at 3.57 Å, none at 3.63 Å and 4/5 at 5.09 Å)", "energy_meV_per_magnetic_atom": -4.8}, {"order": "spins opposed in half of the Mn–Mn pairs at 3.57 Å, none at 3.63 Å and 3/5 at 5.09 Å", "energy_meV_per_magnetic_atom": -1.9}, {"order": "spins opposed in half of the Mn–Mn pairs at 3.57 Å, none at 3.63 Å and 2/5 at 5.09 Å", "energy_meV_per_magnetic_atom": 0.0}, {"order": "parallel spins", "energy_meV_per_magnetic_atom": 0}]}, "ground_state": {"method": "r²SCAN+U", "program": "dft", "energy_above_hull_meV_per_atom": 95}, "notes_on_the_results": {"notes": ["By their coarse meshes of k-points, the list's energies can be several meV off.", "Another structure of this formula, one from the Materials Project in space group R-3, lies 88 meV per atom below the crystal.", "Spins are opposed in all of the Mn–Mn pairs at 3.56 Å and in none at 3.64 Å. The spins form alternating (100) layers, 2.5 Å apart. The pairs that O bridges at over 140° are Mn–O–Mn at 3.56 Å (140°), all opposed; and Mn–O–Mn at 3.64 Å (140°), all parallel.", "This is the lowest state found from 18 collinear starts. The list's distances and energies, per Mn, are from rougher runs with fewer k-points, on the structure relaxed from parallel spins. With the two compared states relaxed and with the full k-points, this state lies 5.9 meV per Mn below parallel spins. The list leaves out further states, from +2.9 up."]}}